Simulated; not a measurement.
{"formula": "La3AlO6", "space_group": "Cmc2_1", "property": "point defect", "of": {"defect": "N on O's site", "site": ["O", "4a", 0, 0.4487, 0.6876]}, "method": {"name": "HSE06 supercell at one k-point, with the atoms held where r²SCAN left them after a search in PBEsol, and corrected for its size", "program": "VASP 6.6.1, with our DFT code for the band gap and the permittivities, and pydefect 0.10.1 for the correction", "known_error": "Only two deep acceptors' levels were checked, which were 0.06 and 0.13 eV deeper than measured."}, "notes": ["The remaining notes are on the crystal's structure and ground state.", "The gap in r²SCAN is typically 20 to 30% too narrow, by our tests."], "caution": "Some of these results are doubtful; see the notes after them.", "structure": {"cell": {"a": 9.367, "b": 11.782, "c": 5.637}, "sites": [["La", "4a", 0, 0.1062, 0], ["La", "8b", 0.1929, 0.3924, 0.0357], ["Al", "4a", 0, 0.307, 0.5763], ["O", "4a", 0, 0.2875, 0.2642], ["O", "4a", 0, 0.4487, 0.6876], ["O", "8b", 0.147, 0.2418, 0.726], ["O", "8b", 0.159, 0.0107, 0.2715]], "relaxed_in": "r²SCAN", "starting_structure": "a calculated one from the Materials Project"}, "values": {"host_band_gap_eV": 5.8, "stable_charges": [3, 2, 1, 0, -1], "further_charges_may_be_stable": true, "transition_levels": [{"charges": "+3/+2", "above_valence_band_eV": 1.34, "below_conduction_band_eV": 4.46}, {"charges": "+2/+1", "above_valence_band_eV": 1.69, "below_conduction_band_eV": 4.1}, {"charges": "+1/0", "above_valence_band_eV": 1.83, "below_conduction_band_eV": 3.97}, {"charges": "0/-1", "above_valence_band_eV": 2.46, "below_conduction_band_eV": 3.34}]}, "ground_state": {"method": "r²SCAN", "program": "our DFT code", "energy_above_hull_meV_per_atom": 23, "magnetic_order": "none"}, "notes_on_the_results": {"notes": ["Charges from +3 to −1 were calculated, in a supercell of 80 atoms whose images lie 10.9 Å apart. There, at one mean-value k-point, away from Γ, VASP relaxed 19 defect structures with PBEsol, and then, with r²SCAN, the best at each charge that the defect held. A relaxation stops, often at its first step in the second functional, once it is predicted to gain under 4 meV more in the first or 8 meV in the second, and that gain is counted. One that runs out of steps may have up to 50 meV left. The size correction (after Kumagai and Oba) uses a static permittivity of 16.1 to 18.8 by axis. Of three sites it is on the one that is lowest at a charge of −1, by 0.03 and 0.18 eV in PBEsol. Its other charges were started only there, and on another site its levels may differ. Of the four sites that O has, only three were calculated.", "VASP then ran HSE06 on five of the defect's structures and on the perfect cell, with the atoms held. Those are the states that were stable in r²SCAN or might become so, and the hybrid hasn't tested any other charge. The valence-band top is the perfect cell's highest level, moved by r²SCAN's step from its k-point to the true top, and the gap of 5.8 eV is HSE06's by our DFT code.", "As the Fermi level rises through the gap, the defect's charge goes from +3 to +2, then +1, then 0, then −1. (+3/+2) lies 1.34 eV above the valence-band top and 4.46 eV below the conduction-band bottom. (+2/+1) lies 1.69 eV above the valence-band top and 4.10 eV below the conduction-band bottom. (+1/0) lies 1.83 eV above the valence-band top and 3.97 eV below the conduction-band bottom. (0/−1) lies 2.46 eV above the valence-band top and 3.34 eV below the conduction-band bottom.", "Counting from the valence-band top, the study from r²SCAN's energies, in the same gap, has (+3/+2) at 1.27 eV; (+2/0) at 1.58 eV; (0/−1) at 2.43 eV.", "At a charge of −1, it has 1 Al at 1.84 Å and 4 La at 2.63 to 2.67 Å, where O had 1 Al at 1.78 Å and 4 La at 2.74 Å. At a charge of 0, with one unpaired electron and 82% of the atoms' spin on one N, it has 1 Al at 1.89 Å and 2 La at 2.67 Å, where O had 1 Al at 1.78 Å and 2 La at 2.74 Å. At a charge of +1, it has 1 O at 1.56 Å, where O had 1 Al at 1.78 Å (of which 1 Al is now 2.02 Å away), and lies 0.3 Å off the site, and one O atom has moved 1.3 Å towards the defect's site. At a charge of +2, with one unpaired electron and 67% of the atoms' spin on one N, it has 1 O at 1.41 Å, where O had 1 Al at 1.78 Å (of which 1 Al is now 2.20 Å away), and lies 0.4 Å off the site, and one O atom has moved 1.3 Å towards the defect's site. At a charge of +3, with two unpaired electrons and 92% of the atoms' spin on one N and one O, it has 1 O at 1.27 Å, where O had 1 Al at 1.78 Å (of which 1 Al is now 2.07 Å away), and lies 1.1 Å off the site, and one O atom has moved 0.8 Å towards the defect's site.", "At a charge of +3, HSE06 leaves a force of 1.1 eV/Å, net of any in the perfect cell, on an atom, so that state might gain up to some tenths of an eV by relaxing.", "Much of the conduction-band bottom lies on La, whose 4f levels r²SCAN misplaces, so the defect's levels are less sure than usual.", "No charge more positive than +3 was calculated, though it may reach one, so a level may be missing. Each charge's spin was chosen at a k-point that splits degenerate levels, and in PBEsol unless another came close there, so a higher one may be the true one. Only the nearest neighbours are listed, so longer bonds may be left out.", "The charge +1 is stable by only 0.07 eV, which is within this method's error, so it may not be stable at all. HSE06 often makes so wide a gap too narrow, by a few tenths of an eV or, in the widest, by over 2 eV, so levels may lie further from one edge or both than is given, and one just inside the true gap may be missed."]}, "run_times": {"this_property": ["Our DFT code, r²SCAN single point (20 atoms, 32 k-points): 15 s on 4 vCPUs (AMD EPYC).", "Our DFT code, HSE06 single point (20 atoms, 16 k-points): 80 s on 16 vCPUs (AMD EPYC).", "Our DFT code, r²SCAN single point with band energies (20 atoms, 54 k-points, bands at 4 k-points): 22 s on 4 vCPUs (AMD EPYC).", "Our DFT code, r²SCAN DFPT Γ-point phonons, permittivity and Born charges with their ground state (20 atoms, 32 k-points, further k-points of its own for the field's response): 48 s on 16 vCPUs (AMD EPYC).", "pydefect, finite-size charge corrections, 24 runs: 2 to 3 s each on 4 vCPUs (AMD EPYC), summing to 56 s.", "Its runs, timed or not, include those on the perfect crystal, and the semilocal search for the defect's structures."]}}